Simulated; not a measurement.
{"formula": "SrCaZnSbAs", "space_group": "Cmc2_1", "property": "large polarons", "method": {"name": "r²SCAN+rVV10, by Fröhlich's model and Feynman's solution of it, from the band masses, the Born charges and the vibrations at Γ, with the response to a field in r²SCAN", "program": "dft", "known_error": "In our tests on six simple semiconductors and halides, the electrons' coupling lay within 20% of the value that follows from measurements in five (listed by Devreese, arXiv:cond-mat/0004497) and was half of it in CuCl (whose measured phonon we took from memory), and holes, edges of d or f bands and compounds of Pb, Bi or Po weren't tested."}, "notes": ["Spin–orbit coupling is left out. Where an edge is made of the levels of Sb or As, other than s levels, it can change that carrier's mass severalfold, and the other values change with the mass.", "Masses are in electron masses, at the polar phonons' energy from each band edge, and α is the Fröhlich coupling. The model leaves out short-range forces, which can trap a carrier whatever its α.", "Here k is in the reciprocal vectors of the cell that is given.", "The remaining notes are on the crystal's structure and ground state.", "Without spin–orbit coupling, a narrow gap in r²SCAN+rVV10 of a compound of Sb, Te, Hg or Tl can be too wide as well as too narrow.", "With spin–orbit coupling a gap in r²SCAN+rVV10 is usually too narrow, so it needn't be nearer the real one than the gap without."], "caution": "Some of these results are doubtful; see the notes after them.", "values": {"electron_frohlich_coupling": 0.698, "electron_polaron_binding_meV": 16, "electron_polaron_mass_m_e": 0.37, "hole_frohlich_coupling": 0.566, "hole_polaron_binding_meV": 13, "hole_polaron_mass_m_e": 0.26, "mean_longitudinal_polar_phonon_meV": 23}, "structure": {"cell": {"a": 4.406, "b": 17.424, "c": 6.981}, "sites": [["Sr", "4a", 0, 0.1928, 0], ["Ca", "4a", 0, 0.0167, 0.2731], ["Zn", "4a", 0, 0.4113, 0.1219], ["Sb", "4a", 0, 0.165, 0.516], ["As", "4a", 0, 0.4427, 0.4902]], "relaxed_in": "r²SCAN+rVV10", "starting_structure": "a calculated one from the Open Quantum Materials Database"}, "ground_state": {"method": "r²SCAN+rVV10", "program": "dft", "energy_above_hull_meV_per_atom": 0, "magnetic_order": "none"}, "notes_on_the_results": {"notes": ["ε∞ is 9.70 and ε₀ is 16.8, and 1/ε∞ − 1/ε₀, as a mean over directions, is 0.0434. The longitudinal polar modes that screen most lie between 12 and 28 meV.", "Electrons, at the zone-boundary point k = (0, 1, 0): the conductivity mass is 0.32, and α uses ⟨√m⟩² = 0.41. Summed over the polar modes, α is 0.70, and with a mean phonon of 23 meV the length √(ħ/2mω) is 20.3 Å. The polaron is bound by 16.0 meV, and its mass is 0.37. With the band's anisotropy, the coupling is taken to add to the polaron's mass as α = 0.88 would in a round band. By direction and band, the masses run from about 0.14 to 0.99 or more, so one mass stands for them only roughly.", "Holes, at Γ: the conductivity mass is 0.23, and α uses ⟨√m⟩² = 0.27. Summed over the polar modes, α is 0.57, and with a mean phonon of 23 meV the length √(ħ/2mω) is 25.0 Å. The polaron is bound by 12.9 meV, and its mass is 0.26. With the band's anisotropy, the coupling is taken to add to the polaron's mass as α = 0.68 would in a round band. By direction and band, the masses run from about 0.10 to 0.61 or more, so one mass stands for them only roughly.", "With so narrow a calculated gap, ε∞ and a light band's mass can be far off, and the polarons' values with them."]}, "run_times": {"this_property": ["r²SCAN+rVV10 finite-difference Γ-point phonons with their ground state (10 atoms, 120 k-points): 2.1 min on 16 vCPUs (AMD EPYC).", "r²SCAN DFPT permittivity and Born charges with their ground state (10 atoms, 120 k-points, 420-point k-mesh for the density and further k-points of its own for the field's response): 81 s on 16 vCPUs (AMD EPYC).", "r²SCAN+rVV10 single point with band energies, 2 runs (10 atoms, 120 k-points, bands at 56 k-points): 14 to 15 s each on 16 vCPUs (AMD EPYC).", "Together these used 63 vCPU-minutes."]}}